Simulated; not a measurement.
{"step": "CH2C(CH2)CH2O* + O* → CH2C(CH2)CHO* + OH*", "face": "Ru(10-11)", "about": "Part of a network of reactions for the thermal atomic layer deposition of Ru on itself. The slab was cut from the crystal at rev-vdW-DF2's lattice (a = 2.711, c = 4.276 Å), and is 6.5 Å thick, with its lowest 50% of atoms held. In rev-vdW-DF2 its surface energy is 10% above that of the lowest face that was tried, (0001). In rev-vdW-DF2's tests of this slab with Cl, CO and an adatom, a finer k-mesh than the energies' moved an energy of adsorption by up to 0.02 eV (1.0%), a wider cell (where the site was the same) by 0.008 eV (0.4%), and more held layers by 0.09 eV (4.8%), where the percentages are of those energies' mean size.", "method": "Plane-wave PAW DFT in our DFT code. rev-vdW-DF2 made the structures and vibrations, from starts that learned potentials proposed, and r²SCAN+rVV10, optB88-vdW and RPBE are single points on those structures. optB88-vdW is close kin to rev-vdW-DF2, so their agreement shows little, and RPBE has no dispersion, so it binds large fragments too weakly. A star marks what is adsorbed. Each fragment is alone in its cell on a clean face, where a film that grows is crowded and rough. Energies are electronic, with no zero-point energy unless they say so. The slab is Ru56, with its lowest 28 atoms held, in a cell of 0.93 nm² by 22.5 Å, with a dipole correction. Its k-mesh is 2×2 shifted for structures and 3×3 for energies, which are extrapolated from a Gaussian smearing of 0.2 eV. Each energy had a search for lower electronic states. rev-vdW-DF2's also tested for a magnet, and the other methods have spin only where it found one. Wavenumbers are with the slab held still, so by the reduced mass the stretch of a bond to one of its atoms is too low, by up to about half where that atom is much the lighter. Reactants and products are each at their lowest found, and apart, from runs that aren't among those timed here. Atoms count as bonded within 1.22 times the sum of their covalent radii plus 0.1 Å, and hollows of different stacking aren't told apart.", "search": "The learned potential PET-MAD began 18 scans and 40 guesses with the bonds half made, and refined the lowest, which it also tried at 24 other places. Another learned potential climbed from 32 copies of the lowest tops. DFT tried 4 of the lowest paths, and a lower one may exist. Moves between sites and conformers are taken to be faster than the step. One calculator jumped between all these structures, which is the likely cause of any warning on its trajectory's energy.", "known_errors": ["Against 15 barriers of small molecules on Ru, Rh, Ir and NiAl, derived from measurements (three are those of functionals that match molecular beams, one of them RPBE), the mean absolute error was 0.41 eV (46% of the mean size) in rev-vdW-DF2, 0.50 (55%) in r²SCAN+rVV10, 0.35 (39%) in optB88-vdW and 0.16 (18%) in RPBE. On average rev-vdW-DF2 put the 7 from the gas 0.56 eV (77%) too low, the 5 splittings on the surface 0.29 eV (31%) too low and the 3 recombinations 0.28 eV (22%) too high. In rev-vdW-DF2, 29 differences between them of over 0.2 eV (0.87 on average) were 58% off, and 86% had the right sign. So rev-vdW-DF2 missed our pass mark (0.2 eV and 25%, with differences under 50% off and 85% right in sign). RPBE met it. Trends between faces are barely tested. No measured case had a halogen, a precursor or a large ligand, or was on Mo or a silicide.", "A random 162 steps were searched again on PET-MAD alone, about three times as hard and from another seed. In rev-vdW-DF2 its top was over 0.1 eV lower (about 14% of a typical barrier) in 24, and that much higher in 11. Only 10 of the lower ones were converged saddles that lead to the products, and those were at most 0.5 eV lower.", "As a test of the program alone, VASP made r²SCAN+rVV10 single points on the same structures for 1099 steps of smaller fragments without spin. Its barriers differed from our DFT code's by a mean 0.004 eV (0.6% of their mean size), and by at most 0.03."], "outcome": "The top is a saddle that was converged on DFT's forces, with a negative curvature along its mode. DFT relaxations from its two sides gave the structures before and after it. Those could stop at 0.05 eV/Å, so either may be a shelf and no true minimum.", "top_above_the_reactants_eV": {"rev-vdW-DF2": 1.6, "r²SCAN+rVV10": 1.78, "optB88-vdW": 1.57, "RPBE": 1.52, "range": "0.26 eV, 16% of their mean size (0.21 eV without RPBE)"}, "reaction_energy_eV": {"rev-vdW-DF2": 0.02, "r²SCAN+rVV10": -0.02, "optB88-vdW": 0.06, "RPBE": 0.14, "range": "0.16 eV, of values near zero (0.08 eV without RPBE)", "signs": "too near zero to tell"}, "rates": {"about": "By transition-state theory, at kT/h over the highest in free energy of the top and the two sides, with no tunnelling, diffusion or count of equivalent paths. Where two fragments meet, a constant is per site, and is to be multiplied by both coverages. The adsorbate's atoms vibrate harmonically on a rigid slab, with imaginary modes and those under 50 cm⁻¹ raised to that, which understates the entropy of what is loosely bound.", "°C": [200, 300, 400], "forward": {"rev-vdW-DF2_zero_point_change_to_the_top_eV": -0.17, "rev-vdW-DF2_prefactor_over_the_top_at_300_°C_per_s": "8.0e+12", "log10_rate_constant_per_s": {"rev-vdW-DF2": [-2.4, 0.3, 2.2], "r²SCAN+rVV10": [-4.3, -1.2, 0.9], "optB88-vdW": [-2.1, 0.5, 2.4], "RPBE": [-1.6, 1.0, 2.8], "range": [2.7, 2.2, 1.9], "range_without_RPBE": [2.2, 1.7, 1.5]}}, "backward": {"rev-vdW-DF2_zero_point_change_to_the_top_eV": -0.11, "rev-vdW-DF2_prefactor_over_the_top_at_300_°C_per_s": "3.7e+12", "log10_rate_constant_per_s": {"rev-vdW-DF2": [-3.1, -0.4, 1.5], "r²SCAN+rVV10": [-5.4, -2.3, -0.1], "optB88-vdW": [-2.4, 0.2, 2.0], "RPBE": [-1.0, 1.3, 3.0], "range": [4.4, 3.6, 3.1], "range_without_RPBE": [3.0, 2.5, 2.1]}}}, "in_rev-vdW-DF2": {"apart": {"CH2C(CH2)CH2O*": "C to 1 Ru (×2); C to 2 Ru; H to 1 Ru; O to 2 Ru", "O*": "O to 3 Ru", "CH2C(CH2)CHO*": "C to 2 Ru (×2); C to 1 Ru (×2); O to 2 Ru", "OH*": "O to 3 Ru"}, "along_the_path": {"before": {"eV_against_the_top_on_the_structures_mesh": -0.89, "parting_C8–H10_Å": 1.11, "forming_H10–O12_Å": 2.9, "bonded": "C to 2 Ru; H to 1 Ru; C to 1 Ru (×2); O to 1 Ru; O to 4 Ru"}, "top": {"eV_against_the_top_on_the_structures_mesh": 0.0, "parting_C8–H10_Å": 1.33, "forming_H10–O12_Å": 1.23, "bonded": "C to 3 Ru; H to 1 Ru; C to 1 Ru (×2); O to 1 Ru; O to 2 Ru"}, "after": {"eV_against_the_top_on_the_structures_mesh": -0.44, "parting_C8–H10_Å": 2.01, "forming_H10–O12_Å": 0.98, "bonded": "C to 3 Ru; C to 1 Ru (×2); O to 1 Ru; O to 2 Ru"}}, "at_the_top": {"bonds_to_the_slab_Å": {"C1–Ru(s)": [2.25, 2.3, 2.53], "H3–Ru(s)": [2.0], "C4–Ru(s)": [2.23], "C5–Ru(s)": [2.16], "O11–Ru(s)": [1.96], "O12–Ru(s)": [1.98, 2.03]}, "own_bonds_Å": {"C1–H3": 1.15, "C1–C4": 1.47, "C4–C5": 1.47, "C4–C8": 1.48, "C8–H10": 1.33, "C8–O11": 1.35, "H10–O12": 1.23}, "bader_charge_e": -1.4, "bader_charges_e": {"C1": -0.28, "C4": -0.08, "C5": -0.17, "C8": 0.49, "O11": -0.99, "O12": -0.88}, "work_function_eV": {"clean": 5.2, "with_it": 4.62}, "d_band_centre_of_the_bonded_atoms_when_clean_eV": -1.38, "largest_move_of_a_slab_atom_Å": 0.19, "wavenumbers_cm-1": "1309i 110 148 167 263 307 327 329 377 404 425 454 480 572 585 654 666 791 912 952 975 990 1020 1160 1197 1209 1232 1258 1308 1322 1395 2462 2893 2905 2910 3030", "structure_Å": "C1 0.00 0.00 1.59; H2 -0.68 -0.77 2.01; H3 1.07 -0.27 1.92; C4 -0.29 1.40 1.94; C5 0.85 2.32 2.07; H6 0.60 3.28 2.54; H7 1.76 1.88 2.50; C8 -1.60 1.79 2.53; H9 -1.61 1.91 3.63; H10 -1.69 3.05 2.12; O11 -2.73 1.24 2.05; O12 -1.81 4.05 1.41; Ru(s) -0.60 1.15 -0.25; Ru(s) -0.65 -1.58 -0.27; Ru(s) 1.64 -0.25 0.00; Ru(s) 1.66 2.55 0.08; Ru(s) -3.26 1.07 0.17; Ru(s) -0.65 3.89 -0.25; Ru(s) -3.30 3.93 0.12"}}, "run_times": ["a search for a fragment's poses with the learned potential PET-MAD (67 atoms): 340 s on 16 vCPUs (AMD EPYC).", "a search for a step's saddles with the learned potential PET-MAD (68 atoms): 1,060 s on 16 vCPUs (Intel Xeon).", "rev-vdW-DF2 search for a saddle and its ends in our DFT code, with the learned potential PET-MAD choosing the steps, 2 runs (68 atoms): 413 to 740 s each on 16 vCPUs (AMD EPYC, Intel Xeon).", "rev-vdW-DF2 relaxation of a slab in our DFT code (56 atoms): 27 s on 16 vCPUs (AMD EPYC).", "rev-vdW-DF2 single point on a slab in our DFT code, with a search for lower electronic states, 3 runs (56 to 68 atoms): 19 to 319 s each on 16 vCPUs (AMD EPYC, Intel Xeon).", "r²SCAN+rVV10 single point on a slab in our DFT code, with a search for lower electronic states, 2 runs (56 to 68 atoms): 134 to 360 s each on 16 vCPUs (AMD EPYC, Intel Xeon).", "optB88-vdW single point on a slab in our DFT code, with a search for lower electronic states, 2 runs (56 to 68 atoms): 45 to 50 s each on 16 vCPUs (AMD EPYC).", "RPBE single point on a slab in our DFT code, with a search for lower electronic states, 2 runs (56 to 68 atoms): 46 to 65 s each on 16 vCPUs (AMD EPYC, Intel Xeon).", "searches for saddles and their ends with a learned potential, and not DFT (68 atoms): 16 s on one shared H100.", "rev-vdW-DF2 force constants of an adsorbate by finite differences in our DFT code, 2 runs (68 atoms): 398 to 885 s each on 16 vCPUs (AMD EPYC, Intel Xeon)."]}